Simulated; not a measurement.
{"formula": "Ba3Sr3Sb2N2", "space_group": "P6_3/mmc", "property": "point defect", "of": {"defect": "O on Sb's site", "site": ["Sb", "2a", 0, 0, 0]}, "method": {"name": "r²SCAN+rVV10 supercell at one k-point, searched from several starting structures in PBEsol, relaxed in VASP, given its energies by single points in our DFT code, corrected for its size, and set against HSE06's band edges", "program": "VASP 6.6.1 for the supercells' structures, with our DFT code for their energies, our DFT code for the band edges and the permittivity, and pydefect 0.10.1 for the correction", "known_error": "Twenty donors' levels were 0.15 eV from measured ones on average, but the seven deeper than 0.1 eV were 0.4 off and the worst 1.4; formation energies were 0.5 eV off for Schottky and Frenkel pairs, nearly all in halides, and a like calculation of neutral oxygen vacancies was 0.8 eV off. All those tests but the oxygen vacancies' had VASP's energies for the supercells, and not our DFT code's. The cells weren't relaxed again in our DFT code, which would usually change the energies only slightly. A capture's relaxation and emission peak are more sensitive to that."}, "notes": ["Charges from +1 to −1 were calculated, in a supercell of 60 atoms whose images lie 12.6 Å apart. There, at one mean-value k-point, away from Γ, VASP relaxed 13 defect structures with PBEsol, and then, with r²SCAN+rVV10, the best at each charge that the defect held. A relaxation stops, often at its first step in the second functional, once it is predicted to gain under 4 meV more in the first or 8 meV in the second, and that gain is counted. One that runs out of steps may have up to 50 meV left. The size correction (after Kumagai and Oba) uses a static permittivity of 28 to 36 by axis. Of two sites it is on the one that is lowest at a charge of +1, by 0.58 eV in PBEsol. Its other charges were started only there, and on another site its levels may differ.", "N₂ and O₂ are taken as no richer than at 1000 K and 1 bar, and all else is at 0 K.", "The remaining notes are on the crystal's structure and ground state.", "Without spin–orbit coupling, a narrow gap in r²SCAN+rVV10 of a compound of Sb, Te, Hg or Tl can be too wide as well as too narrow."], "caution": "Some of these results are doubtful; see the notes after them.", "values": {"host_band_gap_eV": 1.34, "stable_charges": [1, 0], "further_charges_may_be_stable": true, "transition_levels": [{"charges": "+1/0", "above_valence_band_eV": 0.87, "below_conduction_band_eV": 0.48}], "formation_energy_with_fermi_level_at_valence_band_top_eV": {"+1": 1.45, "0": 2.32, "-1": 3.76}, "formation_energy_with_fermi_level_in_mid_gap_eV": 2.12, "growth_for_these_energies": {"favours_the_defect": "most", "chemical_potentials_from_elements_at_0_K_eV": {"O": -6.02, "Sb": -3.62}, "in_equilibrium_with": ["the phases into which the crystal would decompose, in its place", "solid Sr₃SbN from the Materials Project", "solid Sr₂N from the Materials Project", "solid SrO from the Materials Project"]}, "unpaired_electrons": {"+1": 0, "0": 1}, "capture_of_a_carrier": {"charge_before": 0, "captures": "hole", "zero_phonon_line_eV": 0.87, "relaxation_energy_eV": 0.36, "mean_phonon_energy_meV": 27, "huang_rhys_factor": 13.1, "classical_barrier_to_nonradiative_capture_eV": 0.18, "emission_peak_if_radiative_eV": 0.51, "emission_width_at_300_K_eV": 0.34}}, "structure": {"cell": {"a": 7.428, "c": 12.553}, "sites": [["Ba", "6h", 0.8277, 0.6554, 0.25], ["Sr", "6g", 0.5, 0, 0], ["Sb", "2a", 0, 0, 0], ["Sb", "2c", "1/3", "2/3", 0.25], ["N", "4f", "1/3", "2/3", 0.6147]], "relaxed_in": "r²SCAN+rVV10", "starting_structure": "a calculated one from the Materials Project"}, "ground_state": {"method": "r²SCAN+rVV10", "program": "our DFT code", "energy_above_hull_meV_per_atom": 12, "magnetic_order": "none"}, "notes_on_the_results": {"notes": ["Aligned by the mean electrostatic potential, HSE06's valence-band top lies 0.32 eV below r²SCAN+rVV10's, and its conduction-band bottom 0.14 eV above r²SCAN+rVV10's, whose gap is 0.88 eV with the supercell's settings. These values leave out spin–orbit coupling, which narrows the ground state's gap by 0.06 eV. Unless it is said below, a deep level stays put while those edges move, so its depth changes by that edge's shift.", "The formation energies and levels are from single points in our DFT code with r²SCAN+rVV10, at the same k-point, on the structures that VASP relaxed: the perfect cell's and the defect's at charges of +1, 0 and −1. The elements' energies are our DFT code's too, as the chemical potentials are. The structures, the spins, the orbitals that decide which states count and the relaxation that follows a capture are VASP's. So are r²SCAN's own gap and band edges above.", "No negative state was found to be stable in the gap (though the crossing (0/−1) lies only 0.09 eV inside the conduction band).", "At a charge of +1, it has 2 Sr at 2.45 Å, 2 Ba at 2.78 Å and 3 N at 3.76 to 3.80 Å, where Sb had 6 Sr at 3.71 Å, 6 Ba at 3.84 Å and 6 N at 4.52 Å (of which 4 Ba are now 4.07 to 5.10 Å away, 4 Sr are now 4.33 to 5.43 Å away and 3 N are now 5.58 to 5.62 Å away), and lies 1.6 Å off the site. At a charge of 0, with one unpaired electron, it has 2 Sr at 2.40 Å, 2 Ba at 2.67 Å and 3 N at 3.70 to 3.74 Å, where Sb had 6 Sr at 3.71 Å, 6 Ba at 3.84 Å and 6 N at 4.52 Å (of which 4 Ba are now 4.19 to 5.39 Å away, 4 Sr are now 4.44 to 5.64 Å away and 3 N are now 5.91 Å away), and lies 2.0 Å off the site.", "These energies put the crystal 12 meV per atom above its competing phases of other formulas, which is within the functional's error, so it is taken as level with them, which narrows the chemical potentials' range or fixes them.", "At a charge of 0 the defect can capture a hole from the valence-band top, which frees 0.87 eV. The atoms then move, by 2.7 amu^½ Å in mass-weighted distance, and give 0.36 eV to phonons, so the emission peaks at 0.51 eV. Of that relaxation, 0.13 eV is the correction for the cell's size, mostly for the ions' polarisation beyond it. The motion and its forces are only those within the cell. By the forces that set off that motion, the phonons' mean energy is 27 meV, and so the Huang–Rhys factor is 13. That makes the band 0.23 eV wide at half its height in the cold, and 0.34 eV at 300 K. The two states' parabolas cross 0.18 eV up, which is the classical barrier to capture without light. Any error in HSE06's gap passes into these energies. Stiff modes rule the phonons' mean energy, so the Huang–Rhys factor is a lower bound. In our tests in GaN, this method's emission peaks were 0.15 to 0.9 eV too low.", "At a charge of −1 the extra electrons spread widely from each of the search's usual starting structures that settled in PBEsol, whose conduction band lies too low. So four distorted starting structures were relaxed again at a k-point where that band lies 0.37 eV higher. None gave a settled structure with those electrons localised in the gap. A DX centre isn't ruled out.", "At a charge of −1, where it isn't stable, the last carriers may be the band's own, which only so small a cell holds near the defect. At a charge of 0 it has moved so far that it is really an interstitial beside a vacancy. Only the nearest neighbours are listed, so longer bonds may be left out."]}, "run_times": {"this_property": ["Our DFT code, r²SCAN single point, 2 runs (20 atoms): 14 s (18 k-points) and 14 s (75 k-points) on 4 vCPUs (Intel Xeon 6975P-C).", "Our DFT code, r²SCAN single point with band energies, 2 runs (20 atoms, 75 k-points): 14 s (bands at 3 k-points) and 87 s (bands at 48 k-points) on 4 vCPUs (Intel Xeon).", "Our DFT code, HSE06 single point with band energies (20 atoms, 48 k-points, bands at 2 k-points): 4.2 min on 32 vCPUs (Intel Xeon).", "Our DFT code, r²SCAN single point with band energies (20 atoms, 48 k-points, bands at 4 k-points): 29 s on 4 vCPUs (Intel Xeon).", "Our DFT code, r²SCAN DFPT Γ-point phonons, permittivity and Born charges with their ground state (20 atoms, 75 k-points, further k-points of its own for the field's response): 6.2 min on 16 vCPUs (Intel Xeon).", "pydefect, finite-size charge corrections, 14 runs: 2 to 4 s each on 4 vCPUs, summing to 37 s.", "Our DFT code, r²SCAN+rVV10 single point, 4 runs (60 atoms, 1 k-point): from 30 s (charged cell) to 61 s (spin-polarised) on 4 vCPUs (Intel Xeon), summing to 2.9 min.", "Our DFT code, r²SCAN+rVV10 single point with band energies (20 atoms, 48 k-points, bands at 4 k-points): 21 s on 4 vCPUs (Intel Xeon).", "Its runs, timed or not, include those on the perfect crystal, and any on an element, but not those behind its hull of competing phases."]}}